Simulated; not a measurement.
{"reaction": "[Cr(H₂O)₆]³⁺ + I⁻ ⇌ [CrI(H₂O)₅]²⁺ + H₂O", "what": "Binding of I⁻, to give Cr(III) with 1 × iodide, at a net charge of +2", "ligand": {"name": "iodide", "as_a_neutral_molecule": "HI", "SMILES_without_its_movable_protons,_and_with_its_donors_numbered": "[I-:1]"}, "about": "An equilibrium in water at 25 °C and infinite dilution, of the sort that decides what wet etches, cleans and polishes dissolve and keep in solution. A complex here has one central atom, and is given in its lowest form found, with whatever number of bound waters that has. Ions and ligands are crossed to fill series, so many of these species would really precipitate, polymerise or react further, or form too slowly to be seen, and none of that is considered.", "series": ["Binding of I⁻, to give M(III) with 1 × iodide, at a net charge of +2", "Binding of L, with a charge of −1, to give Cr(III) with 1 × L, at a net charge of +2", "Binding of I⁻, to give Cr(III) with n × iodide, at a net charge of +3 − n"], "method": {"solvent": "There are two models of the water, both inside a continuum. The fuller one gives each solute 12 explicit outer waters, beyond any that are bound to its centre. The other has no outer waters. The continuum has no hydrogen bonds, and hydrates small or highly charged ions too weakly, so without outer waters a reaction that neutralises charge is often too favourable by many powers of ten.", "structures": "The learned potential OrbMol-v2, with a cheap continuum and corrections from DFT, searched the number of bound waters, the donors, the protons' places, the shape and the conformation. The lowest forms were then relaxed in B3LYP-D4 by PySCF, in C-PCM water with SMD's radii, with def2-SVP on H to F, def2-TZVP on heavier atoms (less the main groups' f functions), and diffuse functions on N, chalcogens and halogens. They were ranked by their free energy in ωB97M-V, the main method, less 8 kJ/mol for each bound water, which is our estimate of its gain from outer waters. The lowest was given outer waters, as were any close second and any likely form with one or two more bound waters, which may last only among outer ones. The lowest of those was then taken, by that method and the potential's vibrations, or by DFT's own where those were in doubt. It's used in every method. The model with no outer waters uses the form from which that cluster was begun, which needn't be its own lowest. Except under its clusters, a species is described below as it is with no outer waters.", "outer_waters": "The learned potential searched about 250 arrangements of the outer waters on that form, and B3LYP-D4 relaxed the whole of the likeliest cluster in which the solute keeps its protons and ligands. Its vibrations are from one-sided differences of DFT's forces, less the potential's estimate of their anharmonic error. A solute X has the chemical potential of X(H₂O)₁₂, less that of (H₂O)₁₂ at a twelfth of the liquid's concentration. One minimum so stands for the liquid's many arrangements. Bound waters may come off as it relaxes, which leaves more than 12 outer ones, and those further ones are subtracted at water's own chemical potential. The solute's conformation isn't searched again among the waters, so it may keep an inner hydrogen bond that they would really open. A free ligand, or an ion with only water's ligands, usually has the mean of two or three independent searches. Any CCSD(T) value with outer waters is ωB97M-V's, plus what CCSD(T) changes in the reaction without them, in which each proton is for this counted as H₃O⁺ less H₂O. There is none if a species has another form among the waters.", "free_energies": "All methods share the terms for nuclear motion: a rigid rotor with B3LYP-D4's unscaled harmonic vibrations, from differences of its forces, with Grimme's free-rotor entropy for modes under about 100 cm⁻¹. Small imaginary wavenumbers, which waters' nearly free turns often give, count as real. The terms include the spin's multiplicity and the symmetry number, which for a complex and its clusters is that of its donors on the nearest ideal polyhedron, halved if it's chiral and its ligand isn't. A linear complex has the whole molecule's, if that is larger. Other forms, conformers and orbital degeneracy aren't counted. Solutes are at 1 mol/L, and water is the pure liquid.", "energies": "Final energies are single points by PySCF, in the def2-TZVPD basis with density fitting, in SMD's continuum of water at 25 °C, with SMD18's radii for Br and I and at least 2 Å for each metal. Elements past Kr have def2's scalar-relativistic core potentials, and there is no other relativity, no spin–orbit coupling and no counterpoise correction. The second continuum is C-PCM, with 1.2 times the van der Waals radii (1.32 Å for H, and at least 2.4 Å for metals) and no surface tensions. The values in a vacuum are on the same structures. There most ions with two or more negative charges don't bind their last electrons, which only the basis holds in. Open shells are unrestricted. Several fillings of the centre's open shell were tried where its levels lie close.", "water": "With outer waters, a water molecule's chemical potential is the step from (H₂O)₁₂ to (H₂O)₁₃, by the means of about 16 searches of each. Without them, it's that of one molecule in the continuum, at 55.34 mol/L.", "properties": "Charges, spins and Wiberg's bond orders are of ωB97M-V's orbitals in SMD, in intrinsic atomic orbitals that are built on the free atoms' Hartree–Fock orbitals. The frontier levels are that calculation's too, where the lowest empty one is often a diffuse state, and the dipole is about the centre of mass.", "tests": "Of 464 species that were searched again with twice the starts, 13 came out over 14 kJ/mol lower with outer waters, which is 2.5 powers of ten in a constant, and 13 as much higher. The largest fall was 25 kJ/mol. Of 925 searches of outer waters on ions that had several, 1 ended over 25 kJ/mol above their middle one, or the lower of two. Such a stray is left out, but wouldn't be noticed in a complex with a ligand, which nearly always has only one. In 189 reactions with no outer waters, ωB97M-V/def2-QZVPPD was 2.9 kJ/mol from the main method on average (4.2% of their free energies' mean size). In 189 reactions with no outer waters, ωB97M-V by Psi4 was 0.9 kJ/mol from the main method on average (1.3% of their free energies' mean size).", "runs": "The runs below include those on rival forms, whose warnings needn't apply to the forms that are used."}, "results": [{"model": "with 12 outer waters", "equation": "[Cr(H₂O)₆]³⁺ + I⁻ ⇌ [CrI(H₂O)₅]²⁺ + H₂O", "known_error": "Against 553 binding constants that were measured, or follow from measured constants, ωB97M-V's values with 12 outer waters were 2.5 powers of ten off on average (50% of their mean size), with a mean error of +1.8. The other methods' average misses were: PBE0-D3(BJ) 3.3, r²SCAN-D4 2.9, CCSD(T) 2.5 (on 131). Between like-charged cases that differ only in the ion or the ligand, the 2741 changes were off by 67% of their measured mean size, and 92% of the 1754 of a power of ten or more had the right sign. Within one oxidation state, the 2708 changes were off by 67% of their measured mean size, and 92% of the 1736 of a power of ten or more had the right sign. The check of ωB97M-V, whose marks were 2 powers of ten, 50% and 85%, was missed. For the 270 with a ligand that we class, like this one, as binding by one donor, the mean error was +0.3, with a standard deviation of 1.9. For the 51 with this case's charges, the mean error was +0.3, with a standard deviation of 2.1. For the 16 with this ion, the mean error was +0.8, with a standard deviation of 3.0. For the 4 with this ligand, the mean error was −0.8.", "scatter": "Independent searches of one solute's outer waters scatter by about 6 kJ/mol, which here is a standard deviation of about 1.3 in the value.", "log₁₀ K of binding": {"ωB97M-V": -4.8, "PBE0-D3(BJ)": -4.2, "r²SCAN-D4": -4.1}, "agreement": "The 3 methods agree in sign, and span 0.7, or 15% of ωB97M-V's value. They share the structures and the model of the water, whose errors aren't in that spread."}, {"model": "with no outer waters", "equation": "[Cr(H₂O)₆]³⁺ + I⁻ ⇌ [CrI(H₂O)₅]²⁺ + H₂O", "known_error": "Against 553 binding constants that were measured, or follow from measured constants, ωB97M-V's values with no outer waters were 9.3 powers of ten off on average (185% of their mean size), with a mean error of +9.3. The other methods' average misses were: PBE0-D3(BJ) 10.0, r²SCAN-D4 10.1, LC-ωPBE-D3(BJ) 10.4, CCSD(T) 9.1 (on 188). Between like-charged cases that differ only in the ion or the ligand, the 2741 changes were off by 121% of their measured mean size, and 93% of the 1754 of a power of ten or more had the right sign. Within one oxidation state, the 2708 changes were off by 120% of their measured mean size, and 93% of the 1736 of a power of ten or more had the right sign. The check of ωB97M-V, whose marks were 2 powers of ten, 50% and 85%, was missed. For the 270 with a ligand that we class, like this one, as binding by one donor, the mean error was +6.9, with a standard deviation of 5.1. For the 51 with this case's charges, the mean error was +10.5, with a standard deviation of 5.4. For the 16 with this ion, the mean error was +14.1, with a standard deviation of 9.2. For the 4 with this ligand, the mean error was +4.8.", "log₁₀ K of binding": {"ωB97M-V": 3.4, "PBE0-D3(BJ)": 5.1, "r²SCAN-D4": 4.7, "LC-ωPBE-D3(BJ)": 4.7}, "agreement": "The 4 methods agree in sign, and span 1.7, or 50% of ωB97M-V's value. They share the structures and the model of the water, whose errors aren't in that spread.", "in_another_continuum": {"ωB97M-V in C-PCM": 7.0}}], "free_energy's_parts_kJ_per_mol": {"ωB97M-V energy in a vacuum": -1231.6, "ωB97M-V SMD solvation": 1222.1, "B3LYP-D4 nuclear motion, with spin and symmetry": -10.2, "total with no outer waters": -19.6, "ωB97M-V change to the model with outer waters": 46.9, "total with 12 outer waters": 27.3}, "species": [{"species": "[Cr(H₂O)₆]³⁺", "spin": "quartet", "spins_tried": ["quartet"], "ωB97M-V_⟨S²⟩": 3.763, "coordination_number": 6, "shape": "octahedral", "bonds_to_the_centre": [{"donor": "H₂O", "B3LYP-D4_lengths_Å": [1.988, 1.991, 1.991, 1.993, 1.995, 1.996], "ωB97M-V_bond_orders": [0.37, 0.37, 0.37, 0.37, 0.36, 0.36]}], "ωB97M-V_charges_e": {"Cr": 1.64, "H₂O, on average": 0.23}, "ωB97M-V_spin_on_the_centre": 2.94, "most_positive_proton": {"on": "O", "ωB97M-V_charge_e": 0.457, "B3LYP-D4_bond_length_Å": 0.974}, "ωB97M-V_levels_eV": {"highest filled": -12.449, "lowest empty": -0.584}, "ωB97M-V_dipole_D": 4.31, "ωB97M-V_SMD_solvation_energy_kJ_per_mol": -1988.0, "B3LYP-D4_zero_point_energy_kJ_per_mol": 400.4, "symmetry_number": 24, "searched": {"relaxations by the learned potential": 264, "constitutions ranked by DFT": 5, "forms that DFT began to relax": 3}, "its_clusters_with_outer_waters": [{"hydrogen_bonds_given_to_the_outer_waters": 12, "hydrogen_bonds_taken_from_them": 3, "ωB97M-V_charge_on_them_e": 1.01, "B3LYP-D4_bonds_to_the_centre_Å": {"H₂O": [1.98, 1.987, 1.99, 2.017, 2.017, 2.024]}, "ωB97M-V_chemical_potential_less_that_with_no_outer_waters_kJ_per_mol": -96.3}, {"hydrogen_bonds_given_to_the_outer_waters": 12, "hydrogen_bonds_taken_from_them": 2, "ωB97M-V_charge_on_them_e": 1.02, "B3LYP-D4_bonds_to_the_centre_Å": {"H₂O": [1.986, 1.995, 1.997, 2.0, 2.007, 2.009]}, "ωB97M-V_chemical_potential_less_that_with_no_outer_waters_kJ_per_mol": -104.4}, {"hydrogen_bonds_given_to_the_outer_waters": 12, "hydrogen_bonds_taken_from_them": 2, "ωB97M-V_charge_on_them_e": 1.03, "B3LYP-D4_bonds_to_the_centre_Å": {"H₂O": [1.986, 1.988, 1.999, 2.001, 2.006, 2.012]}, "ωB97M-V_chemical_potential_less_that_with_no_outer_waters_kJ_per_mol": -103.5}]}, {"species": "I⁻", "spin": "singlet", "ωB97M-V_most_negative_donor's_charge_e": -1.0, "ωB97M-V_levels_eV": {"highest filled": -8.031, "lowest empty": 1.075}, "ωB97M-V_dipole_D": 0.0, "ωB97M-V_SMD_solvation_energy_kJ_per_mol": -234.9, "B3LYP-D4_zero_point_energy_kJ_per_mol": 0.0, "symmetry_number": 1, "its_clusters_with_outer_waters": [{"hydrogen_bonds_given_to_the_outer_waters": 0, "hydrogen_bonds_taken_from_them": 4, "ωB97M-V_charge_on_them_e": -0.2, "ωB97M-V_chemical_potential_less_that_with_no_outer_waters_kJ_per_mol": -5.4}, {"hydrogen_bonds_given_to_the_outer_waters": 0, "hydrogen_bonds_taken_from_them": 5, "ωB97M-V_charge_on_them_e": -0.24, "ωB97M-V_chemical_potential_less_that_with_no_outer_waters_kJ_per_mol": -13.8}, {"hydrogen_bonds_given_to_the_outer_waters": 0, "hydrogen_bonds_taken_from_them": 4, "ωB97M-V_charge_on_them_e": -0.22, "ωB97M-V_chemical_potential_less_that_with_no_outer_waters_kJ_per_mol": -7.8}]}, {"species": "[CrI(H₂O)₅]²⁺", "spin": "quartet", "spins_tried": ["quartet"], "ωB97M-V_⟨S²⟩": 3.791, "coordination_number": 6, "shape": "octahedral", "opposite_each_other": ["H₂O and H₂O", "H₂O and H₂O", "H₂O and I"], "bonds_to_the_centre": [{"donor": "I", "B3LYP-D4_lengths_Å": [2.688], "ωB97M-V_bond_orders": [0.68]}, {"donor": "H₂O", "B3LYP-D4_lengths_Å": [2.005, 2.007, 2.008, 2.013, 2.048], "ωB97M-V_bond_orders": [0.35, 0.35, 0.35, 0.35, 0.28]}], "ωB97M-V_charges_e": {"Cr": 1.47, "I": -0.5, "H₂O, on average": 0.21}, "ωB97M-V_spin_on_the_centre": 3.02, "most_positive_proton": {"on": "O", "ωB97M-V_charge_e": 0.455, "B3LYP-D4_bond_length_Å": 0.975}, "ωB97M-V_levels_eV": {"highest filled": -9.338, "lowest empty": -1.231}, "ωB97M-V_dipole_D": 20.42, "ωB97M-V_SMD_solvation_energy_kJ_per_mol": -970.0, "B3LYP-D4_zero_point_energy_kJ_per_mol": 335.8, "symmetry_number": 4, "searched": {"relaxations by the learned potential": 132, "constitutions ranked by DFT": 3, "forms that DFT began to relax": 7}, "B3LYP-D4_harmonic_wavenumbers_cm⁻¹": "87 104 115 127 136 156 160 170 180 188 190 200 213 217 242 376 387 414 429 439 466 486 494 527 532 715 717 739 745 768 1584 1591 1594 1597 1600 3702 3705 3710 3712 3716 3778 3778 3784 3788 3790", "B3LYP-D4_atoms_Å": "Cr 0.000 0.000 0.000; I -0.592 2.312 -1.238; O -1.729 -0.075 1.019; O 1.802 -0.173 -0.879; O 0.482 -1.738 0.970; O -0.787 -1.076 -1.498; O 0.888 0.974 1.513; H -2.573 -0.099 0.534; H -1.848 0.537 1.767; H 2.490 0.480 -0.657; H 1.840 -0.311 -1.842; H 1.135 -2.318 0.540; H -0.255 -2.305 1.259; H -0.978 -2.012 -1.306; H -1.544 -0.733 -2.005; H 1.046 0.455 2.323; H 0.560 1.846 1.795", "its_clusters_with_outer_waters": [{"hydrogen_bonds_given_to_the_outer_waters": 9, "hydrogen_bonds_taken_from_them": 2, "ωB97M-V_charge_on_them_e": 0.77, "B3LYP-D4_bonds_to_the_centre_Å": {"I": [2.752], "H₂O": [1.982, 2.003, 2.01, 2.011, 2.027]}, "ωB97M-V_chemical_potential_less_that_with_no_outer_waters_kJ_per_mol": -72.5}], "the_first_cluster's_B3LYP-D4_atoms_Å": "Cr 0.000 0.000 0.000; I -0.433 2.512 -1.038; O -1.844 0.028 0.842; O 1.780 -0.189 -0.899; O 0.242 -1.762 0.874; O -0.778 -0.883 -1.629; O 0.875 0.761 1.643; H -2.291 0.890 0.868; H -1.916 -0.374 1.770; H 2.560 -0.166 -0.275; H 1.834 -1.012 -1.458; H 1.158 -2.147 0.925; H -0.353 -2.519 0.598; H -0.132 -1.524 -2.043; H -1.630 -1.365 -1.462; H 0.789 0.196 2.468; H 0.694 1.706 1.926; O 1.102 -4.589 -0.854; H 0.195 -4.480 -0.481; H 1.171 -5.510 -1.146; O 1.242 -3.300 3.613; H 1.731 -3.363 2.766; H 0.331 -3.607 3.408; O 0.450 3.262 2.412; H -0.180 3.324 3.149; H 0.003 3.698 1.666; O 2.467 -3.197 1.053; H 2.163 -3.819 0.349; H 3.333 -2.863 0.773; O -1.481 -3.826 3.023; H -1.785 -2.897 3.157; H -2.029 -4.374 3.604; O 1.293 -2.330 -2.402; H 1.286 -3.211 -1.959; H 1.552 -2.467 -3.346; O 0.626 -0.694 3.847; H 0.939 -1.643 3.805; H 0.974 -0.319 4.670; O -1.280 -3.851 0.305; H -2.052 -3.401 -0.098; H -1.498 -3.999 1.257; O -3.058 -2.041 -0.801; H -3.148 -1.343 -0.125; H -3.899 -2.062 -1.284; O 3.593 0.157 1.009; H 3.876 -0.652 1.463; H 2.821 0.474 1.520; O -1.957 -1.091 3.196; H -2.625 -0.738 3.804; H -1.073 -0.869 3.590; O 1.984 -2.578 -5.036; H 1.339 -3.080 -5.560; H 2.828 -3.031 -5.192"}], "run_times": ["a search by a learned potential (OrbMol-v2, with a cheap continuum), with single points by B3LYP-D4 in C-PCM water in PySCF, 2 runs (3 to 19 atoms): 18 to 192 s each on 8 vCPUs (AMD EPYC).", "relaxation of the likeliest forms by B3LYP-D4 in C-PCM water, in PySCF, 2 runs (17 to 19 atoms): 407 to 680 s each on 8 vCPUs (AMD EPYC).", "a search by a learned potential (OrbMol-v2, with a cheap continuum), with single points and forces by B3LYP-D4 in C-PCM water in PySCF, 2 runs (17 to 19 atoms): 130 to 285 s each on 8 vCPUs (AMD EPYC, Intel Xeon).", "relaxation of the likeliest forms by B3LYP-D4 in C-PCM water, in PySCF (3 atoms): 17 s on 4 vCPUs (AMD EPYC).", "vibrations by B3LYP-D4 in C-PCM water, in PySCF (3 atoms): 5 s on 4 vCPUs (AMD EPYC).", "def2-TZVPD single points in PySCF, in four functionals in SMD water, and in ωB97M-V also in C-PCM and a vacuum, 9 runs (1 to 19 atoms): 9 to 662 s each on 4 vCPUs (AMD EPYC, Intel Xeon).", "vibrations by B3LYP-D4 in C-PCM water, in PySCF, 2 runs (17 to 19 atoms): 349 to 350 s each on 16 vCPUs (AMD EPYC).", "a search of outer waters by a learned potential (OrbMol-v2, with a cheap continuum), 7 runs (37 to 55 atoms): 407 to 1,019 s each on 32 vCPUs (AMD EPYC, Intel Xeon).", "relaxation with outer waters by B3LYP-D4 in C-PCM water, in PySCF, 7 runs (37 to 55 atoms): 264 to 1,441 s each on 16 vCPUs (AMD EPYC, Intel Xeon).", "vibrations with outer waters by B3LYP-D4 in C-PCM water, in PySCF, 15 runs (37 to 55 atoms): 628 to 2,544 s each on 32 vCPUs (AMD EPYC, Intel Xeon).", "def2-TZVPD single points in PySCF, in three functionals in SMD water, 4 runs (53 to 55 atoms): 1,394 to 2,023 s each on 16 vCPUs (AMD EPYC, Intel Xeon).", "single point by B3LYP-D4 in C-PCM water, in PySCF (1 atoms): 11 s on 4 vCPUs (Intel Xeon).", "def2-TZVPD single points in PySCF, in three functionals in SMD water, 3 runs (37 atoms): 615 to 781 s each on 8 vCPUs (AMD EPYC)."]}